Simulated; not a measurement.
{"formula": "Y5Si2B8", "space_group": "P4/mbm", "property": "plasma frequency and Fermi velocity", "method": {"name": "r²SCAN", "program": "The DFT code and BoltzTraP2 26.3.1", "known_error": "In our tests on 28 metals, its plasma frequencies missed the measured ones by 13% in the median and were mostly too high, most of all in the magnets Fe and FeSn, at 1.7 and 2.6 times the measured."}, "notes": ["BoltzTraP2 interpolated the bands from 135 irreducible k-points. The sums over the Fermi surface are at 300 K, without spin–orbit coupling. The plasma frequency is Drude's, unscreened. All electrons are taken to have one mean free path λ, which isn't calculated. Correlations that make electrons heavier are left out."], "structure": {"cell": {"a": 7.238, "c": 8.119}, "sites": [["Y", "2a", 0, 0, 0], ["Y", "8k", 0.181, 0.681, 0.2763], ["Si", "4g", 0.3853, 0.8853, 0], ["B", "4e", 0, 0, 0.3391], ["B", "4h", 0.4091, 0.9091, 0.5], ["B", "8j", 0.0392, 0.1718, 0.5]], "relaxed_in": "r²SCAN", "starting_structure": "a calculated one from the Materials Project"}, "values": {"plasma_frequency_eV": 2.7, "rms_fermi_velocity_1e5_m_per_s": 3.64, "resistivity_times_mean_free_path_1e-16_ohm_m2": 27.0, "lowest_plasma_frequency_eV": 2.37, "highest_plasma_frequency_eV": 2.85, "resistivity_times_mean_free_path_along_best_axis_1e-16_ohm_m2": 25.0, "resistivity_times_mean_free_path_along_worst_axis_1e-16_ohm_m2": 32.0}, "ground_state": {"method": "r²SCAN", "program": "dft", "energy_above_hull_meV_per_atom": 0, "magnetic_order": "none"}, "notes_on_the_results": {"notes": ["The plasma frequency is 2.85 eV in the ab plane and 2.37 along c, with a root mean square of 2.70. On their own k-mesh, these sums have 0.30 states per eV and atom at the Fermi level.", "The resistivity times λ is 25.0 × 10⁻¹⁶ Ω m² in the ab plane and 32.0 along c, with a harmonic mean of 27.0."]}, "run_times": {"this_property": ["r²SCAN single point with band energies, 5 runs (30 atoms, 108 k-points): from 9 s (bands at 30 k-points) to 35 s (bands at 320 k-points) on 16 vCPUs (AMD EPYC), summing to 1.9 min.", "BoltzTraP2, band interpolation and Boltzmann transport, 3 runs (30 atoms, 8 bands): from 3 s (30 irreducible k-points) to 4 s (135 irreducible k-points) on 4 vCPUs (AMD EPYC), summing to 10 s.", "Together these used 31 vCPU-minutes."]}}